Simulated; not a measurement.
{"formula": "ScAu3Al7", "space_group": "R-3c", "property": "plasma frequency and Fermi velocity", "method": {"name": "r²SCAN", "program": "The DFT code and BoltzTraP2 26.3.1", "known_error": "In our tests on 28 metals, its plasma frequencies missed the measured ones by 13% in the median and were mostly too high, most of all in the magnets Fe and FeSn, at 1.7 and 2.6 times the measured."}, "notes": ["BoltzTraP2 interpolated the bands from 189 irreducible k-points. The sums over the Fermi surface are at 300 K, without spin–orbit coupling. The plasma frequency is Drude's, unscreened. All electrons are taken to have one mean free path λ, which isn't calculated. Correlations that make electrons heavier are left out."], "structure": {"cell": {"a": 7.98, "c": 20.824}, "sites": [["Sc", "6b", 0, 0, 0], ["Au", "18e", 0.3273, 0, 0.25], ["Al", "6a", 0, 0, 0.25], ["Al", "36f", 0.0101, 0.2062, 0.1371]], "relaxed_in": "r²SCAN", "starting_structure": "a calculated one from the Alexandria database"}, "values": {"plasma_frequency_eV": 3.52, "rms_fermi_velocity_1e5_m_per_s": 6.5, "resistivity_times_mean_free_path_1e-16_ohm_m2": 27.2, "lowest_plasma_frequency_eV": 2.29, "highest_plasma_frequency_eV": 3.99, "resistivity_times_mean_free_path_along_best_axis_1e-16_ohm_m2": 21.9, "resistivity_times_mean_free_path_along_worst_axis_1e-16_ohm_m2": 52.4}, "ground_state": {"method": "r²SCAN", "program": "dft", "energy_above_hull_meV_per_atom": 31, "magnetic_order": "none"}, "notes_on_the_results": {"notes": ["The plasma frequency is 3.99 eV in the ab plane and 2.29 along c, with a root mean square of 3.52. On their own k-mesh, these sums have 0.20 states per eV and atom at the Fermi level.", "The resistivity times λ is 21.9 × 10⁻¹⁶ Ω m² in the ab plane and 52.4 along c, with a harmonic mean of 27.2."]}, "run_times": {"this_property": ["r²SCAN single point with band energies, 5 runs (22 atoms, 5×5×5 k-mesh): from 10 s (bands at 32 k-points) to 30 s (bands at 320 k-points) on 16 vCPUs (AMD EPYC), summing to 86 s.", "BoltzTraP2, band interpolation and Boltzmann transport, 3 runs (22 atoms, 5 bands): from 3 s (32 irreducible k-points) to 4 s (189 irreducible k-points) on 4 vCPUs (Intel Xeon), summing to 10 s.", "Together these used 24 vCPU-minutes."]}}